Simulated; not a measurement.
{"formula": "TaRu3Ge2", "space_group": "P4/mmm", "property": "relaxed structure and formation energy", "method": {"name": "r²SCAN", "program": "dft", "known_error": "On alloys and other crystals with few anions or none in our tests, it missed measured formation enthalpies by 0.05 eV per atom and volumes by 1.5% on average. Its competing phases and elements may have used any of our builds. Put on one zero, their energies agreed within 0.13 meV per atom in nine of ten, but about one magnetic run in fifty ended in another state."}, "notes": ["A learned potential took the relaxation's first steps, and DFT finished it. No distortion of lower symmetry was looked for, except any that an order of spins or orbitals brings, so the crystal may be unstable against one.", "The values with spin–orbit coupling rest on a further run, with no atom moved. All the others leave it out.", "The hull is built from a list of measured and predicted phases of these elements, in the same method. Most of those were relaxed by a learned potential and then loosely by DFT, which in a few left the potential's cell as it was.", "In our tests the cohesive energies of 22 transition metals missed by 0.4 eV per atom on average, and a compound carries its elements' errors in proportion.", "The states at the Fermi level are averaged over about 0.1 eV.", "A label such as Ru1 counts that element's sites, in the structure's order.", "The formation energy is relative to bcc Ta, hcp Ru and diamond Ge.", "Our list of phases has no other structure of this formula, so none was compared."], "values": {"formation_energy_eV_per_atom": -0.279, "energy_above_hull_meV_per_atom": 111, "cohesive_energy_eV_per_atom": 6.05, "band_gap_eV": 0.0, "states_at_fermi_level_per_eV_per_atom": 0.49, "unenhanced_sommerfeld_coefficient_mJ_per_K2_per_mol_of_atoms": 1.15, "density_g_per_cm3": 12.19, "volume_Å3_per_atom": 14.29, "magnetic_order": "none", "formation_energy_with_spin_orbit_eV_per_atom": -0.28, "band_gap_with_spin_orbit_eV": 0.0, "states_at_fermi_level_with_spin_orbit_per_eV_per_atom": 0.49, "dimensions_of_bonding": 3, "is_polar": false, "nearest_neighbours_Å": {"Ru–Ge": 2.59, "Ta–Ru": 2.75}, "neighbours": {"Ta": "8 Ru at 2.75 Å, 4 Ta at 3.02 Å and 2 Ge at 3.19 Å", "Ru1": "8 Ge at 2.62 Å and 6 Ru (2 at 2.98 and 4 at 3.02 Å)", "Ru2": "4 Ge at 2.59 Å, 4 Ta at 2.75 Å and 5 Ru (1 at 2.98 and 4 at 3.02 Å)", "Ge": "8 Ru (4 at 2.59 and 4 at 2.62 Å), 5 Ge (4 at 3.02 and 1 at 3.04 Å) and 1 Ta at 3.19 Å"}, "lowest_mixture_of_other_formulas": [{"formula": "Ta2Ru5Ge", "space_group": "Pbam", "share_of_atoms": 0.417, "formation_energy_eV_per_atom": -0.403, "structure_is_from": "Alexandria"}, {"formula": "Ru2Ge3", "space_group": "Pbcn", "share_of_atoms": 0.365, "formation_energy_eV_per_atom": -0.326, "structure_is_from": "the Materials Project"}, {"formula": "Ta2Ru3Ge2", "space_group": "R3m", "share_of_atoms": 0.219, "formation_energy_eV_per_atom": -0.469, "structure_is_from": "OQMD"}], "energy_above_that_mixture_meV_per_atom": 111}, "structure": {"cell": {"a": 3.019, "c": 9.411}, "sites": [["Ta", "1a", 0, 0, 0], ["Ru", "1d", 0.5, 0.5, 0.5], ["Ru", "2h", 0.5, 0.5, 0.1838], ["Ge", "2g", 0, 0, 0.3387]], "relaxed_in": "r²SCAN", "before_relaxation": {"source": "a calculated one from the Alexandria database", "space_group": "P4/mmm", "cell": {"a": 3.031, "c": 9.567}, "sites": [["Ta", "1a", 0, 0, 0], ["Ru", "1d", 0.5, 0.5, 0.5], ["Ru", "2h", 0.5, 0.5, 0.1852], ["Ge", "2g", 0, 0, 0.3389]]}}, "notes_on_the_results": {"notes": ["Weak moments appear on a coarse mesh of k-points, but not on the finest."]}, "run_times": {"relaxation_and_ground_state": ["The learned potential PET-MAD, first guess at the structure, which DFT may not use (6 atoms): 13 s on 4 vCPUs (Intel Xeon).", "r²SCAN single point, 15 runs: from 7 s (6 atoms, 384 k-points, light settings) to 27 s (12 atoms, 196 k-points, spin-polarised, light settings) on 4 vCPUs (Intel Xeon), summing to 3.8 min.", "r²SCAN relaxation, 3 runs (6 atoms): from 7 s (1,014 k-points, 6 steps) to 23 s (432 k-points, spin-polarised, 9 steps) on 16 vCPUs (Intel Xeon), summing to 50 s.", "r²SCAN single point with band energies (6 atoms, 486 k-points, bands at 234 k-points): 20 s on 4 vCPUs (Intel Xeon).", "r²SCAN single point with density of states (6 atoms, 200 k-points, 1,600-point k-mesh for the density of states): 12 s on 4 vCPUs (Intel Xeon).", "r²SCAN+SOC single point with density of states (6 atoms, 200 k-points, 1,600-point k-mesh for the density of states): 13 s on 16 vCPUs (Intel Xeon).", "Together these used 35 vCPU-minutes."]}}